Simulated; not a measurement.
{"material": "ZrO2 with Ba on 3.12% of the cation sites and W on 3.12% of the cation sites, stress-free", "series": ["Fluorite oxides with 1 Ba on cation sites and 1 W on cation sites, in a cell of 32 formula units, stress-free: the host changes", "ZrO2 with 1 X on cation sites and 1 W on cation sites, in a cell of 32 formula units, stress-free: the element X changes", "ZrO2 with n Ba on cation sites and n W on cation sites, in a cell of 32 formula units, stress-free: the number n changes"], "method": "Plane-wave PAW DFT in our DFT code, with static nuclei, in a neutral periodic cell of 32 formula units, Zr30BaWO64. Structures were searched with the learned potential PET-MAD, which also proposed the steps, and relaxed on r²SCAN+rVV10's forces at the k-point (¼, ¼, ¼). Values in r²SCAN, PBEsol and LDA are each relaxed again in that functional, on its own lattice, and HSE06's are single points on the r²SCAN+rVV10 structures. Energies, gaps and charges are taken on four k-points that include Γ, after a search for lower electronic states, which also tries spin in the main method, and in the others if the gap is narrow. A gap is between the last filled and the first empty level there, a defect's included. The smooth cutoff is centred at 570 eV, or 510 eV in HSE06. The cell's edges are free and its angles held. The polar phase's long axis is a, its polar and spacer layers alternate along b, and its polar axis is c. Space groups are those of the pure oxides. The starting state was tested for a plateau by relaxing its atoms further, towards 0.001 eV/Å, and then its cell if they moved, and any fall of over 0.5 meV per formula unit was kept. The reversed states and any minimum on a route weren't tested so. The cations are in one fixed quasi-random arrangement. Coordinations are Hoppe's effective ones, with their weighted bond lengths. The dopants' and vacancies' sites aren't searched again in the reversed state, so it can differ in energy. Uniform reversal is a climbing elastic band on which the rows of anions along c are held in step, as is the ions' net shift along a and b. The atoms are otherwise free. A barrier is its top over the starting state. That top wasn't tested for a second unstable direction, so a lower way may lie beside it. The polarisation is half the charge that a reversal moves along c, by Berry phases. Those phases, and the images' and the reversed state's energies, are at (¼, ¼, ¼). The steepest slope is the field along c at which the band's own path would run downhill throughout. Nothing is relaxed in a field, so it only estimates the intrinsic coercive field. Real films switch by nuclei and moving walls, at lower fields. The free path holds no atoms, and its barrier depends on the cell's size. It was searched with PET-MAD, on which its way between the saddles rests. The other methods have only the saddle that is highest in the main one.", "known_errors": ["The checks against measurements give mean differences, for r²SCAN+rVV10 unless another method is named. Our marks were set beforehand. A value's is in brackets, and changes between compositions or stresses have to be within 50% of their size, with 80% going the right way.", "The polarisation by the tetragonal route, against spontaneous ones inferred from Y-doped HfO2 films: 12% off on 3 values (mark 20%). This met our marks.", "That polarisation, against √3 times the remanent one of (111) HfO2 films with Ce, Y or Zr: 2.1 times as large on 5 values (mark 20%); the changes are 46% off; 2 of 2 go the right way. This missed our marks. A remanent value counts only the part of a film that is polar and switches.", "The steepest slope of a uniform reversal's energy against its polarisation, on the route where it's least, against the coercive fields along c of (111) HfO2 films with Ce, Y or Zr: 7.7 times as large on 5 values (mark 50%). This missed our marks. Films switch by nuclei and moving walls.", "Barriers have no measured values. Other dopants weren't checked, nor the effects of vacancies or strain.", "VASP's r²SCAN+rVV10 differs by 4% on 22 barriers (of 74 meV per formula unit on average).", "In undoped crystals, on 24 barriers (of 106 meV per formula unit on average), the differences from the RPA are 5% for r²SCAN+rVV10, 7% for r²SCAN, 5% for PBEsol, 9% for LDA and 12% for HSE06.", "The free path is searched twice, the second time harder, and the lower sound one is kept. ", "Our DFT code warns that the Berry phases' mesh is coarse, but 2×2×4 k-points changed 15 polarisations by 0.3% at most.", "Another quasi-random arrangement of the dopants changed 48 uniform barriers by 11% on average, and 37 meV per formula unit at most."], "doubts": ["Some of these results are doubtful; see the notes after them."], "starting_state": {"r²SCAN+rVV10": {"a_b_c_A": [5.294, 5.086, 5.109], "volume_per_cation_site_A3": 34.39, "by_element": {"Ba": {"coordination": 7.0, "bond_A": 2.495, "bader_charge_e": 1.54}, "Zr": {"coordination": 6.6, "bond_A": 2.145, "bader_charge_e": 2.69}, "W": {"coordination": 6.1, "bond_A": 1.966, "bader_charge_e": 3.13}, "O": {"coordination": 3.3, "bond_A": 2.135, "bader_charge_e": -1.33}}, "mean_anion_shifts_from_fluorite_A": {"tetragonal_along_a": 0.362, "polar_along_c": 0.282, "antipolar_along_c": 0.278}}, "gap_eV": {"r²SCAN+rVV10": 2.72, "HSE06": 3.75}}, "uniform_reversal": {"by the tetragonal structure": {"motion": "The threefold oxygens go back through their fluorite sites, and the same layers end polar.", "barrier_meV_per_formula_unit": {"r²SCAN+rVV10": 29.6, "r²SCAN": 25.7, "PBEsol": 31.0, "LDA": 31.2, "HSE06": 25.6}, "polarisation_uC_per_cm2": {"r²SCAN+rVV10": 52.1, "r²SCAN": 47.1, "PBEsol": 52.6, "LDA": 55.5}, "steepest_slope_as_a_field_there_and_back_MV_per_cm": {"r²SCAN+rVV10": [7.1, 7.5], "r²SCAN": [6.3, 6.9], "PBEsol": [7.4, 7.9], "LDA": [8.7, 9.2]}, "reversed_state's_energy_meV_per_formula_unit": {"r²SCAN+rVV10": -11.8, "r²SCAN": -11.3, "PBEsol": -10.3, "LDA": -11.1}, "r²SCAN+rVV10": {"band": "It began as a straight one by the undistorted tetragonal structure, since a band by way of the relaxed tetragonal minimum was higher.", "anions'_mean_travel_against_the_cations_A": 0.57, "effective_charge_of_an_anion_over_that_travel_e": -1.96, "images": {"charge_switched_uC_per_cm2": [0.0, 7.6, 15.3, 23.6, 32.1, 44.5, 51.4, 57.3, 68.3, 79.6, 88.6, 96.4, 104.1], "energy_meV_per_formula_unit": [0.0, 5.1, 16.3, 26.5, 29.6, 24.2, 20.6, 18.9, 20.4, 17.0, 5.2, -6.6, -11.8], "largest_force_left_eV_per_A": 0.04}}, "top": {"r²SCAN+rVV10": {"a_b_c_A": [5.305, 5.113, 5.11], "volume_per_cation_site_A3": 34.65, "by_element": {"Ba": {"coordination": 7.7, "bond_A": 2.523, "bader_charge_e": 1.53}, "Zr": {"coordination": 6.1, "bond_A": 2.132, "bader_charge_e": 2.69}, "W": {"coordination": 4.9, "bond_A": 1.88, "bader_charge_e": 3.12}, "O": {"coordination": 3.0, "bond_A": 2.119, "bader_charge_e": -1.33}}, "mean_anion_shifts_from_fluorite_A": {"tetragonal_along_a": 0.322, "polar_along_c": 0.101, "antipolar_along_c": 0.106}}, "gap_eV": {"r²SCAN+rVV10": 3.13, "HSE06": 4.17}}}, "with the layers changing roles": {"motion": "The spacer layers turn polar as the polar ones turn into spacers. Halfway is the Pbcn structure, or the tetragonal one where the antipolar shift vanishes.", "barrier_meV_per_formula_unit": {"r²SCAN+rVV10": 30.7, "r²SCAN": 24.8, "PBEsol": 31.7, "LDA": 32.0, "HSE06": 26.8}, "polarisation_uC_per_cm2": {"r²SCAN+rVV10": 52.3, "r²SCAN": 46.4, "PBEsol": 52.8, "LDA": 55.6}, "steepest_slope_as_a_field_there_and_back_MV_per_cm": {"r²SCAN+rVV10": [7.0, 7.4], "r²SCAN": [6.0, 6.4], "PBEsol": [7.5, 7.6], "LDA": [9.0, 9.3]}, "reversed_state's_energy_meV_per_formula_unit": {"r²SCAN+rVV10": 0.3, "r²SCAN": -0.9, "PBEsol": 0.2, "LDA": -0.8}, "antipolar_shift_near_halfway_A": {"r²SCAN+rVV10": 0.06, "r²SCAN": 0.07, "PBEsol": 0.05, "LDA": 0.02}, "r²SCAN+rVV10": {"anions'_mean_travel_against_the_cations_A": 0.572, "effective_charge_of_an_anion_over_that_travel_e": -1.96, "images": {"charge_switched_uC_per_cm2": [0.0, 5.7, 10.9, 18.5, 29.6, 29.7, 32.4, 43.8, 64.0, 67.2, 71.5, 79.1, 86.2, 92.5, 98.5, 104.5], "energy_meV_per_formula_unit": [0.0, 3.3, 10.0, 21.2, 30.4, 30.4, 30.6, 26.6, 28.1, 28.9, 29.5, 28.1, 22.3, 12.8, 4.1, 0.3], "largest_force_left_eV_per_A": 0.07}}, "top": {"r²SCAN+rVV10": {"a_b_c_A": [5.304, 5.114, 5.109], "volume_per_cation_site_A3": 34.65, "by_element": {"Ba": {"coordination": 7.7, "bond_A": 2.523, "bader_charge_e": 1.54}, "Zr": {"coordination": 6.1, "bond_A": 2.132, "bader_charge_e": 2.69}, "W": {"coordination": 4.9, "bond_A": 1.882, "bader_charge_e": 3.13}, "O": {"coordination": 3.0, "bond_A": 2.12, "bader_charge_e": -1.33}}, "mean_anion_shifts_from_fluorite_A": {"tetragonal_along_a": 0.321, "polar_along_c": 0.099, "antipolar_along_c": 0.106}}, "gap_eV": {"r²SCAN+rVV10": 3.13, "HSE06": 4.17}}}, "across the cation planes": {"motion": "The threefold oxygens go on through a plane of cations, by the Pbcm structure. That moves charge the opposite way to the other two routes.", "barrier_meV_per_formula_unit": {"r²SCAN+rVV10": 118.7, "r²SCAN": 132.0, "PBEsol": 121.4, "LDA": 118.7, "HSE06": 149.4}, "polarisation_uC_per_cm2": {"r²SCAN+rVV10": 66.8, "r²SCAN": 71.9, "PBEsol": 66.8, "LDA": 66.0}, "steepest_slope_as_a_field_there_and_back_MV_per_cm": {"r²SCAN+rVV10": [13.4, 15.1], "r²SCAN": [14.5, 13.8], "PBEsol": [13.8, 16.1], "LDA": [13.9, 16.7]}, "reversed_state's_energy_meV_per_formula_unit": {"r²SCAN+rVV10": 0.4, "r²SCAN": -0.9, "PBEsol": 0.4, "LDA": -0.6}, "r²SCAN+rVV10": {"anions'_mean_travel_against_the_cations_A": 0.706, "effective_charge_of_an_anion_over_that_travel_e": -2.03, "images": {"charge_switched_uC_per_cm2": [0.0, 8.1, 18.8, 33.0, 50.8, 70.6, 86.8, 101.5, 114.3, 125.3, 133.5], "energy_meV_per_formula_unit": [0.0, 7.3, 33.2, 71.6, 105.1, 118.5, 106.9, 74.6, 34.2, 7.6, 0.4], "largest_force_left_eV_per_A": 0.07}}, "top": {"r²SCAN+rVV10": {"a_b_c_A": [5.307, 5.009, 5.062], "volume_per_cation_site_A3": 33.64, "by_element": {"Ba": {"coordination": 7.2, "bond_A": 2.54, "bader_charge_e": 1.53}, "Zr": {"coordination": 6.2, "bond_A": 2.134, "bader_charge_e": 2.67}, "W": {"coordination": 5.7, "bond_A": 1.926, "bader_charge_e": 3.11}, "O": {"coordination": 3.0, "bond_A": 2.112, "bader_charge_e": -1.32}}, "mean_anion_shifts_from_fluorite_A": {"tetragonal_along_a": 0.371, "polar_along_c": 0.648, "antipolar_along_c": 0.649}}, "gap_eV": {"r²SCAN+rVV10": 2.65, "HSE06": 3.67}}}}, "easiest_uniform_route": {"r²SCAN+rVV10": "by the tetragonal structure or with the layers changing roles (within 2 meV)", "r²SCAN": "with the layers changing roles or by the tetragonal structure (within 2 meV)", "PBEsol": "by the tetragonal structure or with the layers changing roles (within 2 meV)", "LDA": "by the tetragonal structure or with the layers changing roles (within 2 meV)", "HSE06": "by the tetragonal structure or with the layers changing roles (within 2 meV)"}, "lowest_free_path_found": {"search": "PET-MAD relaxed 14 paths, towards 3 reversed states. The one that was kept, by its r²SCAN+rVV10 top, began as the route by the tetragonal structure, taken as a moving front. It has 3 high summits in PET-MAD, of which r²SCAN+rVV10 refined 1.", "barrier_meV_per_formula_unit": {"r²SCAN+rVV10": 14.7, "r²SCAN": 10.9, "PBEsol": 16.1, "LDA": 18.1, "HSE06": 9.5}, "r²SCAN+rVV10": {"barrier_eV_per_cell": 0.47, "barrier_over_the_lowest_uniform_one": 0.5, "rows_of_oxygen_at_the_top": {"under a fifth of the way": 4, "on their way": 4, "over four fifths of the way": 0}}, "top": {"r²SCAN+rVV10": {"a_b_c_A": [5.307, 5.105, 5.121], "volume_per_cation_site_A3": 34.68, "by_element": {"Ba": {"coordination": 7.7, "bond_A": 2.532, "bader_charge_e": 1.53}, "Zr": {"coordination": 6.3, "bond_A": 2.135, "bader_charge_e": 2.69}, "W": {"coordination": 5.2, "bond_A": 1.887, "bader_charge_e": 3.13}, "O": {"coordination": 3.1, "bond_A": 2.123, "bader_charge_e": -1.33}}, "mean_anion_shifts_from_fluorite_A": {"tetragonal_along_a": 0.337, "polar_along_c": 0.148, "antipolar_along_c": 0.15}}, "gap_eV": {"r²SCAN+rVV10": 3.35, "HSE06": 4.4}}}, "changes": {"from": "ZrO2, stress-free", "the barrier to uniform reversal by the tetragonal structure, in meV per formula unit": {"r²SCAN+rVV10": -12.6, "r²SCAN": -15.1, "PBEsol": -10.5, "LDA": -7.8, "HSE06": -15.5, "methods_agree_on_the_sign": "yes"}, "the barrier to uniform reversal with the layers changing roles, in meV per formula unit": "Not compared, as the two cases' bands pass by different structures halfway.", "the barrier to uniform reversal across the cation planes, in meV per formula unit": {"r²SCAN+rVV10": -10.4, "r²SCAN": -10.4, "PBEsol": -13.4, "LDA": -12.0, "HSE06": -14.4, "methods_agree_on_the_sign": "yes"}, "the barrier on the lowest free path found, in meV per formula unit": {"r²SCAN+rVV10": -27.5, "r²SCAN": -29.9, "PBEsol": -25.5, "LDA": -20.2, "HSE06": -31.4, "methods_agree_on_the_sign": "yes", "note": "The two paths differ in kind, as only one has its rows in step at its top."}, "the polarisation that reverses by the tetragonal structure, in μC/cm²": {"r²SCAN+rVV10": -1.6, "r²SCAN": -4.6, "PBEsol": -1.9, "LDA": -0.9, "methods_agree_on_the_sign": "yes"}, "the polarisation that reverses across the cation planes, in μC/cm²": {"r²SCAN+rVV10": 0.3, "r²SCAN": 4.1, "PBEsol": 0.6, "LDA": -0.1, "methods_agree_on_the_sign": "too close to tell"}}, "r²SCAN+rVV10_structure_at_the_top_by_the_tetragonal_structure": {"cell_A": [[10.61, 0.0, 0.0], [0.0, 10.226, 0.0], [0.0, 0.0, 10.221]], "fractional_positions": {"Ba": "0.0052 0.9990 0.0131", "Zr": "0.0061 0.0017 0.5160; 0.9903 0.2481 0.2654; 0.9978 0.2487 0.7604; 0.0024 0.5035 0.0077; 0.9994 0.5031 0.5163; 0.9899 0.7484 0.2637; 0.9961 0.7453 0.7615; 0.2405 0.0089 0.2623; 0.2471 0.0018 0.7584; 0.2613 0.2434 0.9998; 0.2612 0.2405 0.5134; 0.2438 0.5043 0.7631; 0.2709 0.7582 0.0194; 0.2566 0.7459 0.5105; 0.5057 0.0060 0.0147; 0.5084 0.9960 0.5107; 0.5022 0.2459 0.2665; 0.4960 0.2442 0.7624; 0.5081 0.5120 0.0089; 0.5065 0.4927 0.5126; 0.5088 0.7553 0.2587; 0.4908 0.7438 0.7574; 0.7432 0.0116 0.2568; 0.7438 0.9965 0.7669; 0.7559 0.2500 0.0070; 0.7606 0.2433 0.5177; 0.7376 0.5015 0.2631; 0.7413 0.5054 0.7599; 0.7601 0.7482 0.0093; 0.7570 0.7511 0.5119", "W": "0.2261 0.4993 0.2626", "O": "0.1533 0.1532 0.1503; 0.1005 0.1338 0.3899; 0.1523 0.1239 0.6309; 0.1298 0.1527 0.8736; 0.0740 0.4061 0.1735; 0.1663 0.3854 0.3932; 0.0928 0.3824 0.6453; 0.1649 0.3984 0.9129; 0.1647 0.6184 0.1418; 0.0959 0.6248 0.3853; 0.1471 0.6294 0.6364; 0.0994 0.6337 0.8895; 0.1217 0.8607 0.1759; 0.1702 0.8964 0.4231; 0.0861 0.8895 0.6652; 0.1787 0.8760 0.8963; 0.3968 0.1444 0.1332; 0.3569 0.1063 0.3908; 0.4003 0.1168 0.6361; 0.3622 0.1098 0.8873; 0.3209 0.3934 0.1632; 0.4150 0.3482 0.4134; 0.3376 0.3603 0.6579; 0.4130 0.3601 0.9097; 0.4114 0.6415 0.1320; 0.3310 0.5941 0.3771; 0.3962 0.6132 0.6339; 0.3541 0.6156 0.8895; 0.3581 0.8918 0.1485; 0.4153 0.8428 0.4118; 0.3399 0.8579 0.6549; 0.4210 0.8562 0.9082; 0.6407 0.1367 0.1357; 0.6042 0.1228 0.3856; 0.6491 0.1255 0.6359; 0.6025 0.1378 0.8890; 0.5740 0.3946 0.1587; 0.6607 0.3760 0.4018; 0.5917 0.3814 0.6538; 0.6605 0.3943 0.9061; 0.6532 0.6332 0.1379; 0.5910 0.6212 0.3857; 0.6460 0.6293 0.6352; 0.6058 0.6397 0.8869; 0.5987 0.8929 0.1565; 0.6601 0.8804 0.4005; 0.5894 0.8820 0.6566; 0.6591 0.8985 0.9163; 0.8755 0.1398 0.1514; 0.8523 0.1120 0.3950; 0.9047 0.1299 0.6328; 0.8450 0.1310 0.8720; 0.8313 0.3790 0.1481; 0.9117 0.3614 0.4101; 0.8421 0.3712 0.6557; 0.9185 0.3548 0.9112; 0.9056 0.6314 0.1295; 0.8451 0.6169 0.3864; 0.8958 0.6245 0.6359; 0.8514 0.6034 0.8908; 0.8413 0.8650 0.1628; 0.9182 0.8556 0.4118; 0.8389 0.8768 0.6411; 0.8842 0.8471 0.8816"}}, "notes_on_the_results": {"doubts": ["On the free path HSE06 has only a point at the r²SCAN+rVV10 top, and is much lower there. Its own top may lie elsewhere on that path and be higher."]}, "run_times": ["tighter r²SCAN+rVV10 relaxations of the phases in our DFT code, 12 runs (96 atoms): 52 to 95 s each on 8 vCPUs (AMD EPYC 9755, Intel Xeon 6975P-C).", "one route's r²SCAN+rVV10 relaxations and elastic bands in our DFT code, with starts and steps from PET-MAD, 4 runs (96 atoms): 826 to 1,858 s each on 8 vCPUs (AMD EPYC 9755).", "a search for paths with PET-MAD, and its r²SCAN+rVV10 saddles in our DFT code, 2 runs (96 atoms): 1,135 to 2,266 s each on 16 vCPUs (AMD EPYC 9755, Intel Xeon 6975P-C).", "r²SCAN+rVV10 single points in our DFT code, with a search for lower electronic states and Bader charges (96 atoms): 1,810 s on 8 vCPUs (AMD EPYC 9755).", "the phases, bands and saddle relaxed again in r²SCAN, in our DFT code, with steps from PET-MAD (96 atoms): 2,038 s on 8 vCPUs (AMD EPYC 9755).", "tighter r²SCAN relaxations of the phases in our DFT code (96 atoms): 264 s on 8 vCPUs (AMD EPYC 9755).", "r²SCAN single points in our DFT code, with a search for lower electronic states (96 atoms): 763 s on 8 vCPUs (AMD EPYC 9755).", "the phases, bands and saddle relaxed again in PBEsol, in our DFT code, with steps from PET-MAD (96 atoms): 1,362 s on 8 vCPUs (AMD EPYC 9755).", "tighter PBEsol relaxations of the phases in our DFT code (96 atoms): 234 s on 8 vCPUs (AMD EPYC 9755).", "PBEsol single points in our DFT code, with a search for lower electronic states (96 atoms): 132 s on 8 vCPUs (AMD EPYC 9755).", "the phases, bands and saddle relaxed again in LDA, in our DFT code, with steps from PET-MAD (96 atoms): 2,168 s on 8 vCPUs (AMD EPYC 9755).", "tighter LDA relaxations of the phases in our DFT code (96 atoms): 160 s on 8 vCPUs (AMD EPYC 9755).", "LDA single points in our DFT code, with a search for lower electronic states (96 atoms): 142 s on 8 vCPUs (AMD EPYC 9755).", "HSE06 single points in our DFT code, with a search for lower electronic states (96 atoms): 58 s on one H100.", "r²SCAN+rVV10 single points in our DFT code, with a search for lower electronic states and Berry phases (96 atoms): 2,377 s on 8 vCPUs (AMD EPYC 9755).", "r²SCAN single points in our DFT code, with a search for lower electronic states and Berry phases (96 atoms): 2,003 s on 8 vCPUs (AMD EPYC 9755).", "PBEsol single points in our DFT code, with a search for lower electronic states and Berry phases (96 atoms): 586 s on 8 vCPUs (AMD EPYC 9755).", "LDA single points in our DFT code, with a search for lower electronic states and Berry phases (96 atoms): 452 s on 8 vCPUs (AMD EPYC 9755).", "r²SCAN+rVV10 single points in our DFT code, with a search for lower electronic states, 2 runs (96 atoms): 176 to 179 s each on 8 vCPUs (AMD EPYC 9755)."]}